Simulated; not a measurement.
{"material": "amorphous Al₀.₈Si₀.₂O₀.₉₇N₀.₄₂ on GaN", "family": "amorphous insulators on GaN and silicon carbide", "design": {"channel": "GaN", "host": "Al", "guest": "Si", "share": 0.2, "nitrogen": 0.3}, "what": "one cell of amorphous Al₀.₈Si₀.₂O₀.₉₇N₀.₄₂", "formula": "Al42N22O52Si11", "method": "Quenched from the melt with the learned potential PET-MAD, which also gave the vibrations, and relaxed with its cell in r²SCAN (our DFT code). The gap with vibrations is from one snapshot, so its difference from the gap at rest is noisy. A gap is at Γ. It passes over one filled level for every 20 anions, and up to as many empty ones that are spread over fewer than ten atoms. Our DFT code is version 0.2.0, and VASP is version 6.6.1, in our patched build r10. PET-MAD gives forces in two ways, as the gradient of its energy and by a quicker direct prediction, which needn't agree with it. This cell was quenched with the gradient, and the glasses in the method's own check against measurements with the direct forces. The optical permittivity is from r²SCAN in VASP.", "check_against_measurements": {"summary": "Barriers for holes were compared with 18 photoemission values from three groups, mostly of simple oxides on GaN. A change of insulator within one group's values was 0.63 eV off, against 1.03 eV for predicting no change, but among the metal oxides alone it was hardly better than predicting no change. Barriers for electrons failed the same check (1.6 eV off, no better than no change), and oxynitrides, the interface's own dipole and the other properties are unchecked.", "properties": {"barrier for holes": {"bar": "missed, with an error in a change of 0.63 eV, where 0.5 was allowed and predicting no change gives 1.03", "least_change_taken_as_resolved": "0.65 eV"}}, "failed": {"barrier for electrons": "an error in a change of 1.63 eV, against a bar of 0.50 and 1.60 for predicting no change"}}, "known_limit": "Against 12 measured cases on GaN and SiC, ten of this method's conduction edges were within about 0.8 eV, as often high as low. MgO's was about 3 eV too low, and that of an oxide of Al and Ti 1.5 eV too high. So a change in the barrier for electrons between insulators was no better than predicting none.", "caveats": ["By our own rule, a cell is partly crystallised if its cations' strongest Bragg peak is over half a perfect crystal's. Glassy ones have 0.15 to 0.4 of it, and some lie between.", "The hybrid's gaps of these glasses can miss those of real films by about 2 eV either way. Silica's is 9.9 eV against a measured 8.9 (Afanas'ev and Stesmans, 2000), and MgO's barriers on GaN are 2.3 eV for holes and 0.1 for electrons, against a measured 1.2 and 2.8 (Supardan and colleagues, 2019)."], "quench_ps": 13.8, "partly_crystallised": false, "density_g_cm3": 2.918, "optical_permittivity_zz": 3.065, "gap_ev": {"r2scan": 3.736, "hse06": 4.617, "dielectric_dependent_pbe0": 6.027, "dielectric_dependent_pbe0_with_vibrations": 5.727}, "cations": {"Al": {"anions_around": 4.262, "median_bond_angstrom": 1.847}, "Si": {"anions_around": 4.0, "median_bond_angstrom": 1.668}}, "largest_force_left_ev_angstrom": 0.018, "structure_from_learned_potential": {"lattice_angstrom": [[11.37, 0.0, 0.0], [0.0, 11.37, 0.0], [0.0, 0.0, 11.37]], "sites_fractional": [["Al", 0.1115, 0.0702, 0.375], ["Si", 0.167, 0.6493, 0.8888], ["Al", 0.9189, 0.4605, 0.5329], ["O", 0.0044, 0.8615, 0.7284], ["O", 0.5546, 0.5378, 0.4132], ["O", 0.8291, 0.0931, 0.7197], ["Al", 0.6969, 0.5274, 0.6359], ["O", 0.6209, 0.6658, 0.6665], ["N", 0.0192, 0.4114, 0.4068], ["O", 0.1283, 0.7671, 0.3321], ["Al", 0.9557, 0.2997, 0.2893], ["Al", 0.4848, 0.6275, 0.3099], ["O", 0.8048, 0.7787, 0.5986], ["N", 0.2076, 0.5601, 0.7794], ["Al", 0.6112, 0.1135, 0.3857], ["Al", 0.5799, 0.1973, 0.901], ["Al", 0.9025, 0.5637, 0.8304], ["O", 0.4379, 0.5966, 0.8657], ["Si", 0.6834, 0.0683, 0.6776], ["O", 0.6547, 0.7725, 0.8887], ["Si", 0.3589, 0.5457, 0.7624], ["Al", 0.0817, 0.502, 0.2757], ["N", 0.3118, 0.1923, 0.7156], ["Al", 0.9244, 0.2232, 0.7017], ["N", 0.0708, 0.1434, 0.0658], ["N", 0.5376, 0.775, 0.301], ["O", 0.2022, 0.7889, 0.8651], ["O", 0.6309, 0.9547, 0.3964], ["Si", 0.1257, 0.5108, 0.6597], ["N", 0.6567, 0.8764, 0.1249], ["N", 0.8293, 0.3503, 0.2107], ["Al", 0.9154, 0.4412, 0.1135], ["N", 0.9691, 0.5859, 0.1811], ["Si", 0.0682, 0.1742, 0.9208], ["O", 0.8653, 0.4672, 0.9616], ["Al", 0.2569, 0.8105, 0.0329], ["O", 0.4347, 0.8243, 0.9941], ["N", 0.4643, 0.5937, 0.1489], ["O", 0.4338, 0.0231, 0.5983], ["O", 0.3243, 0.7862, 0.1722], ["O", 0.6804, 0.1343, 0.5424], ["Al", 0.3499, 0.0481, 0.2639], ["Al", 0.5043, 0.7363, 0.8881], ["O", 0.8064, 0.7634, 0.3241], ["O", 0.0519, 0.1748, 0.6175], ["Al", 0.7023, 0.4871, 0.3605], ["Al", 0.0748, 0.2728, 0.4916], ["Al", 0.4189, 0.9914, 0.986], ["N", 0.6559, 0.3271, 0.3954], ["Al", 0.4192, 0.3047, 0.1079], ["Al", 0.3263, 0.9223, 0.5519], ["Al", 0.9222, 0.9842, 0.8019], ["O", 0.6398, 0.5193, 0.9874], ["O", 0.0723, 0.9519, 0.4653], ["Si", 0.29, 0.6479, 0.5216], ["O", 0.4584, 0.8, 0.7581], ["O", 0.3456, 0.6636, 0.3914], ["O", 0.453, 0.1315, 0.3676], ["Al", 0.6798, 0.8505, 0.284], ["O", 0.1879, 0.2641, 0.9269], ["O", 0.2058, 0.184, 0.442], ["Al", 0.682, 0.2849, 0.2297], ["Al", 0.3405, 0.2431, 0.3721], ["O", 0.9902, 0.7318, 0.5096], ["O", 0.369, 0.4025, 0.7535], ["O", 0.238, 0.6432, 0.0134], ["Al", 0.5253, 0.3983, 0.4739], ["Al", 0.9403, 0.7316, 0.6677], ["N", 0.3892, 0.6103, 0.628], ["Al", 0.0026, 0.71, 0.0719], ["Al", 0.7187, 0.2897, 0.5409], ["N", 0.8631, 0.3242, 0.5968], ["O", 0.8505, 0.7434, 0.0705], ["O", 0.0611, 0.366, 0.1723], ["O", 0.0958, 0.8366, 0.0763], ["Si", 0.4886, 0.7219, 0.6476], ["O", 0.4507, 0.9852, 0.157], ["Al", 0.6098, 0.0325, 0.1337], ["O", 0.3904, 0.0199, 0.8389], ["Al", 0.8337, 0.7093, 0.467], ["Al", 0.1316, 0.9995, 0.1002], ["N", 0.3132, 0.216, 0.2047], ["Si", 0.7263, 0.435, 0.9133], ["Si", 0.5884, 0.5076, 0.1255], ["O", 0.6931, 0.3001, 0.9129], ["O", 0.4619, 0.808, 0.5401], ["Al", 0.7187, 0.7861, 0.738], ["O", 0.756, 0.4939, 0.7821], ["Al", 0.2781, 0.7931, 0.3144], ["Al", 0.8202, 0.6581, 0.2], ["O", 0.6139, 0.4003, 0.6073], ["Al", 0.3096, 0.5456, 0.1221], ["N", 0.9837, 0.5524, 0.6779], ["Al", 0.4951, 0.8813, 0.4095], ["O", 0.2221, 0.7813, 0.5419], ["O", 0.8383, 0.9341, 0.9141], ["N", 0.3409, 0.9266, 0.3862], ["O", 0.5658, 0.0706, 0.9904], ["Al", 0.4867, 0.8098, 0.1492], ["O", 0.2641, 0.9692, 0.0221], ["O", 0.1578, 0.3719, 0.629], ["Al", 0.7505, 0.8407, 0.9966], ["O", 0.2189, 0.9662, 0.6606], ["O", 0.1808, 0.0169, 0.2473], ["O", 0.6753, 0.9298, 0.6952], ["N", 0.7902, 0.553, 0.4912], ["Al", 0.1447, 0.9063, 0.7826], ["O", 0.1766, 0.5668, 0.5366], ["O", 0.4399, 0.2571, 0.9508], ["N", 0.6949, 0.5647, 0.2183], ["Al", 0.1824, 0.273, 0.1069], ["O", 0.9988, 0.1774, 0.3715], ["O", 0.2977, 0.3997, 0.0664], ["Al", 0.313, 0.3247, 0.6202], ["O", 0.2203, 0.5444, 0.2437], ["Si", 0.0953, 0.8142, 0.4591], ["O", 0.9708, 0.2509, 0.8473], ["N", 0.0795, 0.0516, 0.8273], ["Al", 0.1705, 0.1109, 0.694], ["O", 0.0284, 0.6353, 0.9246], ["N", 0.6711, 0.1282, 0.2381], ["Si", 0.433, 0.0894, 0.7227], ["Al", 0.3225, 0.2838, 0.8547], ["N", 0.5735, 0.1445, 0.7489], ["O", 0.8471, 0.7039, 0.7935], ["N", 0.3782, 0.3513, 0.4816], ["N", 0.5594, 0.3634, 0.1541]]}, "structure_after_r2scan": {"lattice_angstrom": [[11.324, 0.016, -0.05], [0.016, 11.508, 0.036], [-0.05, 0.036, 11.277]], "sites_fractional": [["Al", 0.1114, 0.0703, 0.3745], ["Si", 0.1676, 0.6506, 0.8894], ["Al", 0.917, 0.4584, 0.5325], ["O", 0.0046, 0.8618, 0.7291], ["O", 0.5496, 0.5413, 0.4135], ["O", 0.8299, 0.0925, 0.7184], ["Al", 0.6937, 0.529, 0.6358], ["O", 0.6199, 0.6671, 0.6675], ["N", 0.0171, 0.4073, 0.4058], ["O", 0.1262, 0.7712, 0.3316], ["Al", 0.9553, 0.2962, 0.2844], ["Al", 0.4782, 0.6287, 0.3073], ["O", 0.8028, 0.7797, 0.5979], ["N", 0.2078, 0.5613, 0.7805], ["Al", 0.611, 0.1061, 0.388], ["Al", 0.5818, 0.1987, 0.9016], ["Al", 0.9023, 0.5649, 0.8293], ["O", 0.4389, 0.5973, 0.8672], ["Si", 0.6836, 0.0684, 0.6776], ["O", 0.6549, 0.7731, 0.8901], ["Si", 0.3591, 0.5458, 0.7637], ["Al", 0.0826, 0.4966, 0.2753], ["N", 0.3129, 0.1941, 0.7141], ["Al", 0.9235, 0.2229, 0.7014], ["N", 0.0726, 0.1408, 0.0665], ["N", 0.5393, 0.7726, 0.3002], ["O", 0.203, 0.7889, 0.8654], ["O", 0.6319, 0.9501, 0.3977], ["Si", 0.1251, 0.5121, 0.66], ["N", 0.6587, 0.8805, 0.1266], ["N", 0.8317, 0.3397, 0.1976], ["Al", 0.9161, 0.4389, 0.1109], ["N", 0.9702, 0.5821, 0.18], ["Si", 0.0676, 0.1717, 0.921], ["O", 0.8668, 0.4675, 0.9591], ["Al", 0.258, 0.8104, 0.0332], ["O", 0.4365, 0.8267, 0.9949], ["N", 0.4626, 0.5862, 0.1495], ["O", 0.4351, 0.0236, 0.599], ["O", 0.327, 0.7885, 0.1735], ["O", 0.6792, 0.1353, 0.5407], ["Al", 0.3507, 0.0492, 0.2652], ["Al", 0.5047, 0.7357, 0.8912], ["O", 0.8074, 0.7591, 0.3228], ["O", 0.0526, 0.1779, 0.6179], ["Al", 0.6973, 0.4935, 0.3644], ["Al", 0.0739, 0.2712, 0.4893], ["Al", 0.4202, 0.9924, 0.9858], ["N", 0.6584, 0.3358, 0.3945], ["Al", 0.4195, 0.303, 0.1072], ["Al", 0.3279, 0.9238, 0.5531], ["Al", 0.9224, 0.984, 0.8014], ["O", 0.6392, 0.5163, 0.9869], ["O", 0.0706, 0.953, 0.4645], ["Si", 0.2873, 0.6511, 0.5219], ["O", 0.4556, 0.7985, 0.7604], ["O", 0.342, 0.6686, 0.391], ["O", 0.4536, 0.1309, 0.3703], ["Al", 0.6819, 0.8476, 0.2848], ["O", 0.1871, 0.2616, 0.925], ["O", 0.2062, 0.1834, 0.4412], ["Al", 0.6842, 0.2849, 0.2318], ["Al", 0.3416, 0.2421, 0.3716], ["O", 0.9898, 0.7344, 0.5109], ["O", 0.3686, 0.404, 0.754], ["O", 0.2394, 0.6436, 0.0152], ["Al", 0.5237, 0.401, 0.4716], ["Al", 0.9394, 0.7339, 0.669], ["N", 0.3882, 0.6112, 0.6283], ["Al", 0.0039, 0.7085, 0.073], ["Al", 0.7157, 0.2915, 0.5413], ["N", 0.8605, 0.3248, 0.5981], ["O", 0.851, 0.7423, 0.0714], ["O", 0.0637, 0.3641, 0.1715], ["O", 0.0965, 0.8352, 0.0769], ["Si", 0.4865, 0.7216, 0.6498], ["O", 0.4528, 0.9869, 0.1583], ["Al", 0.6141, 0.0355, 0.1352], ["O", 0.3912, 0.0214, 0.8383], ["Al", 0.8337, 0.7087, 0.468], ["Al", 0.1321, 0.9975, 0.1], ["N", 0.3142, 0.2139, 0.2042], ["Si", 0.7268, 0.4351, 0.9119], ["Si", 0.5875, 0.5031, 0.1261], ["O", 0.6941, 0.3017, 0.9091], ["O", 0.4609, 0.8089, 0.5424], ["Al", 0.7179, 0.7874, 0.7383], ["O", 0.7545, 0.4966, 0.7811], ["Al", 0.2756, 0.7979, 0.3139], ["Al", 0.8216, 0.6538, 0.1992], ["O", 0.6114, 0.4025, 0.6076], ["Al", 0.3088, 0.54, 0.1215], ["N", 0.9826, 0.5528, 0.6778], ["Al", 0.4963, 0.8768, 0.4098], ["O", 0.2206, 0.7834, 0.5435], ["O", 0.8386, 0.9337, 0.914], ["N", 0.3427, 0.9269, 0.3866], ["O", 0.5671, 0.0727, 0.9913], ["Al", 0.4879, 0.8207, 0.1509], ["O", 0.2648, 0.9677, 0.0217], ["O", 0.1582, 0.3753, 0.6296], ["Al", 0.7517, 0.8413, 0.9979], ["O", 0.2196, 0.968, 0.6603], ["O", 0.1823, 0.0158, 0.2482], ["O", 0.6754, 0.9313, 0.6959], ["N", 0.7889, 0.5551, 0.4932], ["Al", 0.1456, 0.9072, 0.7828], ["O", 0.1747, 0.5697, 0.5361], ["O", 0.4408, 0.2566, 0.9496], ["N", 0.6979, 0.5595, 0.2166], ["Al", 0.1824, 0.2698, 0.1059], ["O", 0.9987, 0.1763, 0.3696], ["O", 0.2967, 0.3968, 0.0641], ["Al", 0.3125, 0.3268, 0.6188], ["O", 0.2218, 0.5392, 0.2454], ["Si", 0.0938, 0.8168, 0.4599], ["O", 0.9685, 0.2476, 0.8486], ["N", 0.0798, 0.0506, 0.8269], ["Al", 0.1713, 0.1113, 0.6941], ["O", 0.0289, 0.6361, 0.9249], ["N", 0.6726, 0.1293, 0.243], ["Si", 0.434, 0.0915, 0.7224], ["Al", 0.322, 0.2849, 0.8542], ["N", 0.5749, 0.1453, 0.7485], ["O", 0.8468, 0.7042, 0.7941], ["N", 0.3769, 0.3522, 0.4786], ["N", 0.5598, 0.3605, 0.1536]]}, "run_times": ["r²SCAN and HSE06 on the channel's crystal in our DFT code (4 atoms): 11 s on 16 vCPUs (Intel Xeon).", "melt and quench of the insulator on the channel with PET-MAD, 10 runs (312 atoms): 1,148 to 1,841 s each on 16 vCPUs (AMD EPYC).", "r²SCAN relaxation of the stack in our DFT code, 10 runs (402 atoms): 343 to 545 s each on 16 vCPUs (AMD EPYC, Intel Xeon).", "melt, quench and vibrations of the glass with PET-MAD, on its energy's gradient, 6 runs (127 atoms): 3,241 to 4,919 s each on 4 vCPUs (AMD EPYC, Intel Xeon).", "r²SCAN relaxation of the glass in our DFT code, 6 runs (127 atoms): 77 to 167 s each on 16 vCPUs (AMD EPYC).", "levels of the glass in our DFT code, once with HSE06 and twice with dielectric-dependent PBE0, 6 runs (127 atoms): 122 to 222 s each on 16 vCPUs (AMD EPYC, Intel Xeon)."]}